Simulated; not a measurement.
{"formula": "C12H12Br4N2O4", "space_group": "C2/c", "property": "band gap", "method": {"name": "HSE06, without phonons or spin–orbit coupling, but for the values that name the coupling", "program": "dft", "known_error": "In our tests on crystals of molecules or rare-gas atoms, HSE06's gap was 2 to 4.6 eV narrower than our G₀W₀'s and 3.8 narrower than one measured band gap, though 0.3 above one edge of absorption."}, "notes": ["HSE06's band edges were sought on its k-mesh, at points where the ground state's bands lie at or near their edges, and where its own levels pointed to a narrower gap. So a place that symmetry doesn't fix is usually taken from those bands, and is only rough.", "Coordinates of k are in the reciprocal axes of the conventional cell."], "structure": {"cell": {"a": 21.634, "b": 6.213, "c": 12.705, "beta": 116.03}, "sites": [["C", "8f", 0.0322, 0.0235, 0.2446], ["C", "8f", 0.046, 0.0985, 0.6713], ["C", "8f", 0.1124, 0.1137, 0.6617], ["C", "8f", 0.179, 0.444, 0.6813], ["C", "8f", 0.1902, 0.2848, 0.855], ["C", "8f", 0.241, 0.4724, 0.881], ["H", "8f", 0.1023, 0.1373, 0.5704], ["H", "8f", 0.1416, 0.0357, 0.194], ["H", "8f", 0.1555, 0.3053, 0.8959], ["H", "8f", 0.2172, 0.1309, 0.8819], ["H", "8f", 0.2056, 0.0815, 0.0777], ["H", "8f", 0.2334, 0.4011, 0.4336], ["O", "8f", 0.1636, 0.4795, 0.5785], ["O", "8f", 0.2274, 0.4373, 0.268], ["N", "8f", 0.1533, 0.2936, 0.7282], ["Br", "8f", 0.024, 0.2879, 0.9278], ["Br", "8f", 0.0978, 0.2217, 0.3489]], "relaxed_in": "r²SCAN+rVV10", "starting_structure": "a measured one from the Crystallography Open Database"}, "values": {"band_gap_eV": 4.52, "gap_type": "indirect", "valence_top_at": "Γ", "conduction_bottom_at": "near k = (0, 0.55, 0)", "least_direct_gap_eV": 4.63, "least_direct_gap_at": "Γ", "band_gap_with_spin_orbit_eV": 4.52}, "ground_state": {"method": "r²SCAN+rVV10", "program": "dft", "energy_above_hull_meV_per_atom": 307, "band_gap_eV": 3.61, "magnetic_order": "none"}, "notes_on_the_results": {"notes": ["Spin–orbit coupling doesn't change the gap in r²SCAN on this structure, and so is taken not to change HSE06's.", "The remaining notes are on the crystal's structure and ground state.", "Its volume ends 6% smaller than in the measured structure from which it began. The calculation leaves out thermal and zero-point expansion."]}, "run_times": {"this_property": ["HSE06 single point with band energies (68 atoms, 9 k-points, bands at 7 k-points): 33 s on 16 vCPUs (AMD EPYC).", "r²SCAN single point, 2 runs (68 atoms): 16 s (16 k-points) and 19 s (60 k-points) on 16 vCPUs.", "r²SCAN single point with band energies, 3 runs (68 atoms, 16 k-points): from 9 s (bands at 15 k-points) to 36 s (bands at 38 k-points) on 16 vCPUs, summing to 67 s.", "r²SCAN+SOC single point with band energies (68 atoms, 16 k-points, with a search for the band edges over many further k-points): 24 s on 16 vCPUs (AMD EPYC).", "Together these used 42 vCPU-minutes.", "Of these, the runs added for a study of the band edges with spin–orbit coupling (methods run: r²SCAN, r²SCAN+SOC) used 34 vCPU-minutes.", "A calculation may also rest on runs that weren't added for it."]}}